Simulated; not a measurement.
{"formula": "ZnFe2O4", "space_group": "Fd-3m", "property": "the band gap in LAK, TASK, mTASK or HLE17, semilocal stand-ins for a hybrid", "method": {"name": "a meta-GGA made for gaps, starting from the crystal as relaxed in r²SCAN+U (U = 2.5 eV on Fe)", "program": "VASP 6.6.1", "settings": {"functional": "mTASK"}, "run_in": "mTASK", "in_general": "Each meta-GGA is self-consistent on the ground state's structure and magnetic order, without spin–orbit coupling. Against measured gaps, our mean signed errors for s–p semiconductors and for insulators over 4.5 eV were: TASK +0.1 and −0.5 eV, mTASK +0.4 and +0.5, LAK −0.2 and −2.4, HLE17 −0.3 and −1.7, and r²SCAN −0.6 and −2.5. All were low for oxides with empty d shells, and TASK averaged −0.7 in oxides and fluorides. VASP gives the levels, and our own scripts find the band edges. Any check in GPAW calls Libxc through a wrapper of our own for LAK and HLE17, and makes some of its PAW files afresh."}, "values": {"band_gap_in_mTASK_in_eV": 2.26, "excess_of_the_least_direct_gap_over_the_band_gap_in_mTASK_in_eV": 0.02}, "structure": {"origin_choice": 2, "cell": {"a": 8.449}, "sites": [["Zn", "8a", 0.125, 0.125, 0.125], ["Fe", "16d", 0.5, 0.5, 0.5], ["O", "32e", 0.26, 0.26, 0.26]], "relaxed_in": "r²SCAN+U (U = 2.5 eV on Fe)", "starting_structure": "a measured one from the Crystallography Open Database"}, "notes_on_the_results": {"notes": ["Band gap in mTASK, by VASP, on the structure and in the magnetic order that r²SCAN+U gave: 2.26 eV, indirect. The least direct gap is 2.28 eV. That is in the zone of the magnetic cell, which is twice as large as the crystal's primitive cell and folds its bands.", "Band gap in r²SCAN+U itself, by our DFT code in the ground state: 1.89 eV, indirect.", "Moments within atomic spheres in mTASK: Fe 4.10 μB (r²SCAN+U has 4.01), O 0.10 to 0.28 μB (r²SCAN+U has 0.10 to 0.28)."]}, "run_times": {"this_calculation": ["VASP, mTASK ground state and band-edge search, including its r²SCAN start (28 atoms, 36 k-points, spin-polarised): 67 min on 16 vCPUs (AMD EPYC)."]}}